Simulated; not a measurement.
{"formula": "CaCe3V4O16", "space_group": "P-4m2", "property": "band gap", "method": {"name": "HSE06, without phonons or spin–orbit coupling", "program": "dft"}, "notes": ["HSE06 exaggerates a metal's splitting of the spins, and can make a half-metal of one that really has no such gap, or no moments.", "The calculation keeps the crystal's symmetry, so it could miss a gap that needs orbitals or charges to order, or atoms to pair.", "The remaining notes are on the crystal's structure and ground state.", "r²SCAN+U can choose the wrong magnetic order, or give one to a crystal that really has none."], "caution": "Some of these results are doubtful; see the notes after them.", "structure": {"cell": {"a": 7.286, "c": 6.44}, "sites": [["Ca", "1a", 0, 0, 0], ["Ce", "1c", 0.5, 0.5, 0.5], ["Ce", "2g", 0, 0.5, 0.2506], ["V", "1b", 0.5, 0.5, 0], ["V", "1d", 0, 0, 0.5], ["V", "2g", 0, 0.5, 0.7525], ["O", "4j", 0.1845, 0, 0.6651], ["O", "4j", 0.3221, 0, 0.079], ["O", "4k", 0.1819, 0.5, 0.5791], ["O", "4k", 0.3205, 0.5, 0.17]], "relaxed_in": "r²SCAN+U (U = 1 eV on Ce and 1 eV on V)", "starting_structure": "a calculated one from the Materials Project"}, "values": {"band_gap_eV": 0.0, "gap_of_one_spin_eV": 4.33, "sizes_of_the_largest_moments_within_atomic_spheres_μB": {"Ce": 0.7}}, "ground_state": {"method": "r²SCAN+U", "program": "dft", "energy_above_hull_meV_per_atom": 0, "band_gap_eV": 0.0, "magnetic_order": "ferromagnetic", "kind_of_order_is_decided_in_this_method": false}, "notes_on_the_results": {"notes": ["It is a half-metal in HSE06: the minority spin has a gap of 4.33 eV, with the Fermi level about 2.2 eV above the gap's lower edge.", "In r²SCAN+U it is a half-metal too.", "The remaining notes are on the crystal's structure and ground state.", "The magnetic order is undecided, since the lowest states are too close to rank with confidence.", "The ground state's Fermi level lies less than 0.1 eV above a gap of about 1.9 eV, with 2 electrons between them for every 24 atoms, and less than 0.1 eV below a gap of about 1.1 eV, with 1 hole between them for every 24 atoms.", "The crystal comes out as a metal with its U, which suits insulators: a U favours moments, and an order of charges or orbitals that would open a gap can be missed."], "on_the_method": {"known_error": "In our tests HSE06 and r²SCAN disagreed on which magnets are half-metals, as on Co₂MnSi and Co₂FeSi, and we have no test of one spin's gap against measurement."}}, "run_times": {"this_property": ["HSE06 single point with band energies (24 atoms, 54 k-points, bands at 6 k-points, spin-polarised): 37 min on 16 vCPUs (Intel Xeon).", "HSE06 single point with band energies (24 atoms, 54 k-points, bands at 6 k-points, spin-polarised): 3.3 h on 32 vCPUs (Intel Xeon).", "PBEsol+U single point, 3 runs (24 atoms, 8 k-points, spin-polarised): 46 s to 4.3 min each on 4 vCPUs (Intel Xeon), summing to 6.2 min.", "PBEsol+U search for the lowest filling of the orbitals (24 atoms, 8 k-points, spin-polarised, light settings): 13 min on 4 vCPUs (Intel Xeon).", "Together these used 118 vCPU-hours."]}}